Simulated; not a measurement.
{"formula": "MnFe6P4", "space_group": "P-6m2", "property": "relaxed structure and formation energy", "method": {"name": "r²SCAN", "program": "dft", "known_error": "On magnetic metals in our tests, it missed measured formation enthalpies by 0.08 eV per atom and volumes by 2% on average. Its competing phases and elements may have used any of our builds. Put on one zero, their energies agreed within 0.13 meV per atom in nine of ten, but about one magnetic run in fifty ended in another state."}, "notes": ["A learned potential took the relaxation's first steps, and DFT finished it. No distortion of lower symmetry was looked for, except any that an order of spins or orbitals brings, so the crystal may be unstable against one.", "The hull is built from a list of measured and predicted phases of these elements, in the same method. Most of those were relaxed by a learned potential and then loosely by DFT, which in a few left the potential's cell as it was.", "In our tests the cohesive energies of 22 transition metals missed by 0.4 eV per atom on average, and a compound carries its elements' errors in proportion.", "The states at the Fermi level are averaged over about 0.1 eV.", "A label such as Fe1 counts that element's sites, in the structure's order.", "Our list of phases has no other structure of this formula, so none was compared.", "r²SCAN puts the magnetic metals Cr, Fe and Co too low in energy beside many of their compounds, so one that has been made can seem unstable, most of all where that element is among its competing phases. In our tests, the formation energies of CoSb, Co₂P, Zr₂Co, HfCo₂, FeGe, FeSi and Cr₃Si lay about 0.1 to 0.2 eV per atom above measured ones, but those of Pt's alloys with Cr or Fe (CrPt₃, FePt, FePt₃ and Fe₃Pt) lay about as far below.", "r²SCAN can give a metal moments that are too large, or that the real one lacks, and can choose the wrong order."], "values": {"formation_energy_eV_per_atom": -0.348, "energy_above_hull_meV_per_atom": 58, "cohesive_energy_eV_per_atom": 4.42, "band_gap_eV": 0.0, "states_at_fermi_level_per_eV_per_atom": 0.53, "unenhanced_sommerfeld_coefficient_mJ_per_K2_per_mol_of_atoms": 1.24, "density_g_per_cm3": 6.78, "volume_Å3_per_atom": 11.44, "magnetic_order": "ferromagnetic", "kind_of_order_is_decided_in_this_method": true, "net_moment_μB_per_formula_unit": 13.12, "dimensions_of_bonding": 3, "is_polar": false, "nearest_neighbours_Å": {"Fe–P": 2.2, "Mn–P": 2.61}, "neighbours": {"Mn": "6 P at 2.61 Å and 6 Fe at 2.78 Å [MnP₆ trigonal prism]", "Fe1": "5 P (4 at 2.32 and 1 at 2.39 Å) and 6 Fe (4 at 2.64 and 2 at 2.66 Å)", "Fe2": "4 P (2 at 2.20 and 2 at 2.27 Å), 6 Fe (4 at 2.64 and 2 at 2.83 Å) and 2 Mn at 2.78 Å [FeP₄ tetrahedron, angles 88 to 114°]", "P1": "9 Fe (6 at 2.27 and 3 at 2.39 Å)", "P2": "6 Fe (2 at 2.20 and 4 at 2.32 Å) and 2 Mn at 2.61 Å"}, "shortest_distances_of_other_pairs_Å": {"Mn–Mn": 3.13}, "lowest_mixture_of_other_formulas": [{"formula": "FeP", "space_group": "Pnma", "share_of_atoms": 0.364, "formation_energy_eV_per_atom": -0.45, "structure_is_from": "the Materials Project"}, {"formula": "Fe3P", "space_group": "I-4", "share_of_atoms": 0.364, "formation_energy_eV_per_atom": -0.264, "structure_is_from": "the Materials Project"}, {"formula": "MnFeP", "space_group": "P-62m", "share_of_atoms": 0.273, "formation_energy_eV_per_atom": -0.536, "structure_is_by_analogy": true}], "energy_above_that_mixture_meV_per_atom": 58}, "structure": {"cell": {"a": 6.811, "c": 3.134}, "sites": [["Mn", "1a", 0, 0, 0], ["Fe", "3j", 0.5363, 0.4637, 0], ["Fe", "3k", 0.1946, 0.8054, 0.5], ["P", "1c", "1/3", "2/3", 0], ["P", "3k", 0.8234, 0.1766, 0.5]], "relaxed_in": "r²SCAN", "before_relaxation": {"source": "a calculated one from the Alexandria database", "space_group": "P-6m2", "cell": {"a": 6.541, "c": 3.349}, "sites": [["Mn", "1a", 0, 0, 0], ["Fe", "3j", 0.538, 0.462, 0], ["Fe", "3k", 0.1978, 0.8022, 0.5], ["P", "1c", "1/3", "2/3", 0], ["P", "3k", 0.8173, 0.1827, 0.5]]}}, "notes_on_the_results": {"notes": ["Through its 6 P, Mn shares faces with 2 Mn, edges with 12 Fe, and corners with 12 Fe. Through its 5 P, Fe1 shares edges with 2 Mn and 8 Fe, and corners with 4 Mn and 12 Fe (Fe–P–Fe 120 to 136°). Through its 4 P, Fe2 shares edges with 2 Mn and 6 Fe, and corners with 14 Fe (Fe–P–Fe 88 to 138°).", "The formation energy is relative to antiferromagnetic δ-Mn (lower in r²SCAN than its usual form), ferromagnetic bcc Fe and black P (measured enthalpies usually start from red P or else from white P, which lies higher)."]}, "run_times": {"relaxation_and_ground_state": ["The learned potential PET-OMat, first guess at the structure, which DFT may not use (11 atoms): 10 s on 4 vCPUs (AMD EPYC).", "r²SCAN single point, 10 runs (11 atoms, spin-polarised): from 13 s (112 k-points) to 27 s (432 k-points, light settings) on 4 vCPUs (AMD EPYC), summing to 4.0 min.", "r²SCAN single point, 9 runs (spin-polarised): from 14 s (22 atoms, 6×6×6 k-mesh, light settings) to 69 s (22 atoms, 512 k-points) on 16 vCPUs (AMD EPYC), summing to 4.1 min.", "r²SCAN relaxation, 5 runs (spin-polarised): from 23 s (11 atoms, 297 k-points, 8 steps) to 2.4 min (22 atoms, 6×6×6 k-mesh, 12 steps) on 16 vCPUs (AMD EPYC), summing to 5.7 min.", "r²SCAN single point with band energies (11 atoms, 1,024 k-points, bands at 172 k-points, spin-polarised): 28 s on 16 vCPUs (AMD EPYC).", "Together these used 3.0 vCPU-hours."]}}